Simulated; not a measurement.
{"formula": "MnGaAlSe4", "space_group": "I-4", "property": "electric field gradients and quadrupole couplings", "method": {"name": "r²SCAN+rVV10", "program": "dft", "known_error": "In our tests on 74 crystals, none a known magnet or with a U, 83 quadrupole couplings lay typically 10% from the measured ones, but small ones can be far off, and in four salts with nearly degenerate d orbitals Fe's Mössbauer splittings were mostly 1.6 to 3 times too large."}, "notes": ["The gradients are for atoms at rest. Vzz is the tensor's principal value of largest size. A coupling is the size of eQVzz/h, for the isotope's tabulated quadrupole moment Q (Stone, IAEA, INDC(NDS)-0833, 2021).", "The gradients are those of the magnetic state, whose order, uneven filling of the orbitals or slight distortion can give a site a gradient or an asymmetry that the structure's symmetry forbids. Where it makes a site's atoms differ, the largest is given. An NQR line leaves out the hyperfine field of that order, which would split it.", "The remaining notes are on the crystal's structure and ground state.", "Without a U, the gap in r²SCAN+rVV10 of a compound with moments on an open d shell can be several times too narrow.", "r²SCAN+rVV10 can choose the wrong magnetic order, or give one to a crystal that really has none."], "caution": "Some of these results are doubtful; see the notes after them.", "values": {"sites": {"Mn": {"Vzz_1e21_V_per_m2": 1.43, "asymmetry": 0.0, "isotope": "55Mn", "quadrupole_coupling_size_MHz": 11.4, "highest_NQR_line_MHz": 3.42}, "Ga": {"Vzz_1e21_V_per_m2": 0.63, "asymmetry": 0.01, "isotope": "69Ga", "quadrupole_coupling_size_MHz": 2.59, "highest_NQR_line_MHz": 1.3}, "Al": {"Vzz_1e21_V_per_m2": -0.138, "asymmetry": 0.03, "Vzz_axis": "along c", "isotope": "27Al", "quadrupole_coupling_size_MHz": 0.489, "highest_NQR_line_MHz": 0.147}, "Se": {"Vzz_1e21_V_per_m2": -17.1, "asymmetry": 0.92}}}, "structure": {"cell": {"a": 5.662, "c": 10.784}, "sites": [["Mn", "2a", 0, 0, 0], ["Ga", "2c", 0, 0.5, 0.25], ["Al", "2b", 0, 0, 0.5], ["Se", "8g", 0.2323, 0.2468, 0.6332]], "relaxed_in": "r²SCAN+rVV10", "starting_structure": "a calculated one from the Open Quantum Materials Database"}, "ground_state": {"method": "r²SCAN+rVV10", "program": "dft", "energy_above_hull_meV_per_atom": 1, "magnetic_order": "antiferromagnetic"}, "notes_on_the_results": {"notes": ["By Löwdin's projections, Al's p orbital along the axis of Vzz holds 0.55 electrons, and the two across it 0.56 each on average. These counts move charge from anions to cations, so they compare only between sites with like neighbours, and to about 0.03 electron. In our tests an imbalance of under 0.2 electron followed the gradient poorly.", "Where the asymmetry is near 1, Vzz's sign and axis say little."]}, "run_times": {"this_property": ["r²SCAN+rVV10 single point with electric field gradients (14 atoms, 128 k-points, spin-polarised): 86 s on 16 vCPUs (AMD EPYC).", "r²SCAN+rVV10 single point (14 atoms, 128 k-points, spin-polarised): 1.9 min on 16 vCPUs (AMD EPYC).", "Together these used 53 vCPU-minutes."]}}